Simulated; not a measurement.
{"property": "capture of carriers at a defect's level", "host": "silicon", "formula": "Si", "space_group": "Fd-3m", "defect": "B on a site of Si next to an interstitial C", "symbol": "B_Si–C_i", "level": "(+1/0)", "series": ["Capture at the levels of B_Si–C_i in silicon", "Capture at the (+1/0) level of B_Si in silicon, alone and with a neighbouring defect", "Capture at the (+1/0) level of C_i in silicon, alone and with a neighbouring defect"], "method": "Every value is calculated by DFT, and not measured, in our plane-wave PAW DFT code. Each is under its method's name: the screened hybrid HSE06; DD-r²SCAN, which is r²SCAN with a share of 1/ε∞ = 0.089 of unscreened exact exchange; the middle-range hybrid HISS; or plain r²SCAN, whose gap is too narrow. The cell has 216 sites, on r²SCAN's lattice, with a shifted 2×2×2 k-mesh and smooth cutoffs centred on 390 eV (HSE06, DD-r²SCAN, HISS and r²SCAN). Each charge's start came from a search of many sites, shapes and spins in r²SCAN and HSE06, on an earlier build. HSE06 relaxed those starts. To find two states that a downhill path joins, one charge's structure is then given the other charge and relaxed. Each method relaxed both states at those spins, and followed each along the line through the minima, with closed shells kept unpolarised. Lower electronic states were searched for at both minima's structures, and not at the other points. The points take a looser SCF tolerance than the default, which moved a test's energy by under 0.2 meV. Where the carrier leaves its orbital on the defect, the difference of the two curves is extended as a straight line. Levels have Kumagai and Oba's correction (Phys. Rev. B 89, 195205), and count from that method's own band edges. Cross-sections follow Alkauskas, Yan and Van de Walle (Phys. Rev. B 90, 075202), on each method's anharmonic curves. All take HSE06's electron–phonon coupling with the bands within 26 meV of the edge, uncorrected for the cell's charge, and a point charge's Sommerfeld factor at HSE06's harmonic mean mass. That analysis is by our own code. There is no spin–orbit coupling, dispersion term, vibrational entropy or narrowing of the gap by vibrations.", "lab_check": {"result": "This kind missed most of the marks that were set before it was compared with measurements. Only its levels passed. The figures are HSE06's, mostly for Si, Ge and GaN, and no gate oxide or silicon nitride was checked.", "levels": "Passed in HSE06 and DD-r²SCAN, and missed in the other two. 55 of 57 were found, and missed by 0.13 eV on average (10% of the gap), and by up to 0.67. DD-r²SCAN's missed by 0.13, HISS's by 0.18 and r²SCAN's by 0.28. Differences within a host missed by 0.14 eV, which is 90% of their mean size, though those over 0.2 eV had the right sign in 93% of pairs. The only three in oxides (Ga₂O₃ and ZnO) were all about 0.4 eV too shallow (34 to 71% of their depth). HSE06's gaps of GaN and AlN are 8% too narrow, and the other hybrids' 5 to 16% too wide. Oxides' gaps may be further off.", "relaxation_energies": "Missed. 20 were too large by 0.17 eV on average (53% of the measured mean), as an offset and not a factor, and the other hybrids' were larger still. In GaN about 0.07 eV of that comes from how the measured ones are defined. Changes within a host were good to 28%, and those over 0.1 eV had the right sign in 96% of pairs. Ten phonon energies were 37% too low, largely as they leave out the ions beyond the cell.", "light": "Missed. All 16 energies were too low, by 0.45 eV on average (17%; DD-r²SCAN's missed by 12% and HISS's by 11%) and by up to 1.3 in ZnO, though changes over 0.2 eV within a host all had the right sign. Ten widths in GaN were within 11% on average, but their order was unreliable.", "cross_sections": "Missed badly. 30 of 44 got a value. The 16 that release under three times their relaxation energy were off by a median factor of 10, and by up to 10⁵. The other 14 were off by a median factor of about 6,000, and by up to 10¹⁰ or more, nearly all too low, as were all 7 at attractive centres.", "barriers": "Missed. The cross-sections' own had a value for only 11, which missed by 0.02 eV on average, or as much as their size. Of the 16 classical barriers on the curves, 8 were under 0.1 eV, and the rest were 0.12 to 2.3 eV. So a high barrier or a small cross-section here doesn't show that the real capture is slow."}, "known_error": "A random sample, of 69 levels of 25 defects, was repeated in HSE06 in a cell about twice as large, at one k-point. In gaps over 2 eV the levels moved by 0.3% of the gap on average, the relaxation energies by 1.5% of their mean and the barriers by 5% of theirs. In narrower gaps those were 1.3%, 7% and 27%, the last mostly in a few cases. Cross-sections typically moved under twofold, but at worst by over 10⁵ (in Ge). By the later, fuller set of those repeats, about one in nine distances between the minima, and one in seven Huang–Rhys factors, moved by 10% or more. Searching 26 crossings in all coordinates changed their barriers by about 20% of their mean, and lowered 5 by over 0.1 eV. In a small cell, VASP's HSE06 repeated 172 sums of the two relaxation energies to 0.3% of their mean in the wider gaps, and to 0.5% in the narrower. In one more it ended in another electronic state, and was 55% higher. A barrier that rests on an extended curve is rough. Searching 61 defects again, with three times the random moves, found a lower state at 7 of their 183 stable charges (4%).", "definitions": "Q is the mass-weighted distance along the straight line from the higher charge's minimum (x = 0) to the lower's (x = 1). A charge's relaxation energy is its energy at the other's structure above its own minimum. Its phonon energy is from the cell's curvature along Q about that minimum, and its Huang–Rhys factor counts the phonons in its relaxation. A barrier on the curves is the least classical energy at which the two states meet, with the carrier at its band's edge. Tunnelling or a crossing off the line can make a real activation energy far lower, and a repulsive centre's field adds to it. Marcus's is (released − λ)²/4λ, for the mean relaxation energy λ, where the two are within twofold. A capture is inverted if it releases more than the final charge's relaxation energy. Light's energies are vertical ones, between the level and that band's edge. They're given where they lie in the gap and both charges keep the carrier on the defect, and don't show that it glows. A width is at half height, for a Gaussian. It takes one vibration along the line for all those in the cell, and so is narrower than they would give wherever soft and stiff ones both take part. A cross-section is for direct capture by many phonons alone, into one final structure, and is the coefficient over √(3kT/m), with the density-of-states mass. It leaves out capture through excited or hydrogen-like states, other vibrations, Auger capture and light, so a real one can be far larger. The carrier is taken to be in its band, though many oxides trap holes by themselves. A host's atom between the sites, with an empty site beside it, has sometimes just swung aside by about 1 Å, with its bonds whole. A small v is a vacancy.", "notes_with_values_in_HSE06_unless_they_name_another_method": ["Some of these results are doubtful; see the notes after them."], "band_gap_eV": {"HSE06": 1.14, "DD-r²SCAN": 1.15, "HISS": 1.42, "r²SCAN": 0.77}, "level_above_valence_band_eV": {"HSE06": 0.15, "DD-r²SCAN": 0.02, "HISS": 0.26, "r²SCAN": -0.18}, "distance_between_the_minima_u½Å": {"HSE06": 5.9, "DD-r²SCAN": 5.87, "HISS": 5.81, "r²SCAN": 5.9}, "longest_move_of_an_atom_Å": {"HSE06": 0.71, "DD-r²SCAN": 0.71, "HISS": 0.71, "r²SCAN": 0.72}, "states": [{"charge": 1, "net_spin_μB": 0, "structure_in_HSE06": "One B lies 0.86 Å from a 4-fold site of Si, with 1 C at 1.42 Å and 1 Si at 1.91 Å. One C lies 0.56 Å from a 4-fold site of Si, with 1 B at 1.42 Å and 3 Si at 2.04 Å. Those two atoms are 1.42 Å apart.", "relaxation_energy_eV": {"HSE06": 0.16, "DD-r²SCAN": 0.08, "HISS": 0.24}, "phonon_energy_meV": {"HSE06": 46, "DD-r²SCAN": 46, "HISS": 47}, "Huang_Rhys_factor": {"HSE06": 3.4, "DD-r²SCAN": 1.7, "HISS": 5.1}}, {"charge": 0, "net_spin_μB": 1, "structure_in_HSE06": "One B lies 0.64 Å from a 4-fold site of Si, with 1 C at 1.47 Å and 2 Si at 2.04 Å. One C lies 0.84 Å from a 4-fold site of Si, with 1 B at 1.47 Å and 2 Si at 1.87 Å. Those two atoms are 1.47 Å apart.", "relaxation_is_a_rough_one_from_an_extended_curve_in": "HSE06 and HISS", "relaxation_energy_eV": {"HSE06": 1.58, "DD-r²SCAN": 0.98, "HISS": 1.89}, "phonon_energy_meV": {"HSE06": 46, "DD-r²SCAN": 47, "HISS": 48}, "Huang_Rhys_factor": {"HSE06": 34.0, "DD-r²SCAN": 21.0, "HISS": 39.0}}], "electron_capture": {"reaction": "B_Si–C_i(+1) + e⁻ → B_Si–C_i(0)", "centre": "attractive", "energy_released_eV": {"HSE06": 0.99, "DD-r²SCAN": 1.13, "HISS": 1.16, "r²SCAN": 0.96}, "barrier_rests_on_an_extended_curve_in": "HSE06, DD-r²SCAN and HISS", "barrier_on_the_curves_eV": {"HSE06": 0.5, "DD-r²SCAN": 0.39, "HISS": 0.51}, "emitted_light_eV": {"DD-r²SCAN": 0.15}, "absorbed_light_that_frees_the_carrier_eV": {"HISS": 1.41}, "doubts_on_the_cross_section": "An attractive centre often captures much faster through its hydrogen-like states.", "direct_multiphonon_cross_section_at_300_K_cm²": {"HSE06": 6.1e-21, "DD-r²SCAN": 2.9e-19, "HISS": 2.1e-21}, "its_range_among_the_hybrids_in_decades": 2.1, "in_HSE06": {"coupling_eV_per_u½Å": 0.025, "coupling_taken_at": "B_Si–C_i(0)", "Sommerfeld_factor_at_300_K": 7.4, "coefficient_at_300_K_cm³_per_s": 1.3e-13, "cross_section_cm²": {"150 K": "under 1e-24", "450 K": 1.6e-18}, "its_activation_energy_near_300_K_eV": 0.44}}, "hole_capture": {"reaction": "B_Si–C_i(0) + h⁺ → B_Si–C_i(+1)", "centre": "neutral", "energy_released_eV": {"HSE06": 0.15, "DD-r²SCAN": 0.02, "HISS": 0.26, "r²SCAN": -0.18}, "barrier_on_the_curves_eV": {"HSE06": 0.0, "DD-r²SCAN": 0.03, "HISS": 0.0}, "absorbed_light_that_frees_the_carrier_eV": {"DD-r²SCAN": 1.0}, "no_cross_section": "No usable electron–phonon coupling was obtained."}, "agreement_between_methods": {"the_level_lies": {"in the gap's lower half": "HSE06, DD-r²SCAN and HISS", "outside the gap": "r²SCAN"}, "the_lower_barrier_on_the_curves_is": {"the hole's": "HSE06, DD-r²SCAN and HISS"}, "the_electron's_capture_is": {"not inverted": "HSE06 and HISS", "inverted": "DD-r²SCAN"}, "the_hole's_capture_is": {"not inverted": "HSE06 and DD-r²SCAN", "inverted": "HISS"}, "range_of_λ_among_the_hybrids_as_percent_of_its_mean": 66}, "atoms_in_HSE06": {"orbital_that_takes_the_carrier": "By Löwdin's projections at x = 0.5 and one k-point, which can make like atoms differ, it has 24% on C1 (mostly p), 14% on Si3 (mostly p) and 5% on B1 (mostly p), and 11% on the half of the atoms that is furthest from the defect.", "bonds_and_near_distances_that_change_most_Å_from_+1_to_0": ["Si3–C1 2.036 → 2.972", "Si3–B1 2.657 → 2.037", "Si4–C1 2.037 → 1.871", "Si2–C1 2.036 → 1.871", "Si1–B1 1.914 → 2.037", "Si5–Si4 2.405 → 2.342"], "columns": "atom | place at x = 0, in Å from the defect's middle | move to x = 1, in Å | moments at x = 0 and 1, in μB", "nearest_atoms": ["C1 | -0.41 0.41 0.41 | 0.33 0.51 -0.33 | 0.00 0.44", "B1 | 0.41 -0.41 -0.41 | -0.49 -0.14 0.49 | 0.00 0.04", "Si1 | 1.51 -1.51 -1.51 | -0.29 0.11 0.29 | 0.00 0.06", "Si2 | 1.05 1.41 1.41 | 0.10 0.18 -0.10 | 0.00 0.05", "Si3 | -1.41 -1.05 1.41 | 0.02 -0.35 -0.02 | 0.00 0.06", "Si4 | -1.41 1.41 -1.05 | 0.10 0.19 -0.10 | 0.00 0.05", "Si5 | -0.08 2.74 -2.55 | 0.02 0.13 -0.11 | 0.00 0.02"]}, "curves_in_HSE06": {"columns": "x | Q in u½Å | the cell's energy in eV above its own minimum, of B_Si–C_i(+1) | of B_Si–C_i(0). Brackets mark a point that the curve leaves out, as one charge's electrons are changing their state there or before it, and a dash one that wasn't obtained.", "points": ["-0.45 | -2.64 | 2.630 | –", "-0.34 | -2.01 | 1.420 | (1.978)", "-0.23 | -1.37 | 0.616 | (1.312)", "-0.15 | -0.91 | 0.252 | (1.036)", "0.00 | 0.00 | 0.000 | (0.901)", "0.17 | 0.98 | 0.196 | (1.141)", "0.33 | 1.97 | 0.526 | (1.426)", "0.50 | 2.95 | 0.649 | 1.302", "0.67 | 3.94 | 0.468 | 0.801", "0.83 | 4.92 | 0.196 | 0.244", "1.00 | 5.90 | 0.157 | 0.000", "1.13 | 6.68 | 0.436 | 0.169", "1.25 | 7.36 | 0.932 | 0.594", "1.38 | 8.15 | 1.783 | 1.378", "1.53 | 9.05 | (3.035) | 2.567"]}, "host_crystal": {"primitive_cell_Å": ["0.0000 2.7221 -2.7221", "-2.7221 -2.7221 0.0000", "0.0000 2.7221 2.7221"], "supercell_matrix": [[-3, -6, -3], [-3, 0, 3], [-3, 0, -3]], "nearest_image_Å": 16.3, "means_over_directions_in_HSE06": {"optical_permittivity": 11.22, "static_permittivity": 11.2}, "masses_of_one_band_and_valley_in_HSE06": {"electron": {"density_of_states": 0.32, "harmonic_mean": 0.26}, "hole": {"density_of_states": 0.57, "harmonic_mean": 0.22}}}, "notes_on_the_results": {"notes_with_values_in_HSE06_unless_they_name_another_method": ["In HSE06, DD-r²SCAN and HISS a curve has a hump between the minima, so the straight line is a poor path, and its barriers, phonon energies and cross-sections may be far off.", "In DD-r²SCAN the carrier changes its orbital on the defect between the minima. The curves keep to one orbital, so barriers beyond that change are less sure.", "In r²SCAN the level lies outside the gap, so one of the two charges would give up its carrier to a band.", "In r²SCAN the two states didn't keep one localised orbital and their own minima along the line, so there are no curves."]}, "run_times": ["HSE06 relaxation and search for lower electronic states in our DFT code, 3 runs (217 atoms): 35 to 103 s each on one H100.", "HSE06 in our DFT code: both charges' relaxations, the points of both curves, and the searches for lower electronic states (217 atoms): 424 s on one H100.", "HSE06 relaxation of the perfect supercell, and band edges in the primitive cell, in our DFT code (216 atoms): 16 s on one H200.", "HSE06 electron–phonon couplings with the band edges in our DFT code (217 atoms): 230 s on one H100.", "DD-r²SCAN in our DFT code: both charges' relaxations, the points of both curves, and the searches for lower electronic states (217 atoms): 670 s on one H100.", "DD-r²SCAN relaxation of the perfect supercell, and band edges in the primitive cell, in our DFT code (216 atoms): 20 s on one H200.", "HISS in our DFT code: both charges' relaxations, the points of both curves, and the searches for lower electronic states (217 atoms): 617 s on one H100.", "HISS relaxation of the perfect supercell, and band edges in the primitive cell, in our DFT code (216 atoms): 29 s on one H200.", "r²SCAN in our DFT code: both charges' relaxations, the points of both curves, and the searches for lower electronic states (217 atoms): 4,943 s on 32 vCPUs (Intel Xeon 6975P-C).", "r²SCAN relaxation of the perfect supercell, and band edges in the primitive cell, in our DFT code (216 atoms): 44 s on 32 vCPUs (AMD EPYC)."]}